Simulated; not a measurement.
{"title": "A matched pair for the selective deposition of Mo: MoCl₅, with hexyne as the inhibitor, on Pt(111) and on SiO₂", "precursor": "MoCl₅ [molybdenum pentachloride]", "inhibitor": "hexyne [3-hexyne]", "co-reactant": "H₂ [hydrogen]", "series": ["Selective deposition: MoCl₅ [molybdenum pentachloride], after hexyne [3-hexyne], on two surfaces. The first is each member in turn, and the second is amorphous SiO₂ with 4.1 OH per nm²", "Selective deposition: MoCl₅ [molybdenum pentachloride], after each inhibitor, on two surfaces. The first is bare Pt(111), and the second is amorphous SiO₂ with 4.1 OH per nm²"], "method": "Plane-wave PAW DFT, on periodic slabs. Learned potentials quenched any glass and proposed the poses and paths, and r²SCAN+rVV10 refined the lowest, so it gives the structures, bond lengths and charges. The other functionals' energies are single points on those structures, with hybrids only where the slab has a gap. A lower pose or path may exist, and only a few sorts of first reaction were searched. On a layer those were up to three sorts at what is left of the surface, and one attack on the inhibitor.", "known_errors": "Such calculations failed our test of whether they predict a measured selectivity. A kinetic rule, which we fixed beforehand, turned their energies into a call of growth on one surface, on the other, or with no selectivity. It was right for 22 of 50 published cases (44%), where always saying “no selectivity” is right for 25. Of the 25 selective cases it got 6 and had 3 backwards, and it called 9 of the other 25 selective. Where all the functionals agreed it was right for 19 of 38. On 24 further cases it got 11, as does that same guess. This tests the slabs, the energies and that rule together, and says nothing of any one energy's accuracy. The simpler comparisons of rates that are given here weren't tested themselves, and neither they nor the methods' agreement should be read as a forecast of whether or where a film grows. Each surface is one small, ideal patch, which is taken to stay as it is. A rate is that of the most reactive site that was found, however scarce, so a face with few such sites can seem as reactive as one with many. Steps, grain boundaries, dirt, later reactions, the precursor's decomposition in the gas and the growth of nuclei are left out, so a ratio of first steps' rates isn't a film's selectivity. This method's transition states missed our check against measurements: r²SCAN+rVV10 put 18 of 19, mostly of small molecules on silicon and metals, lower against the gas than experiments do, and was off by 0.38 eV on average (76% of their mean size, or 3.7 decades in a rate at 250 °C), and rev-vdW-DF2 by 0.30 eV (59%). A second check judged r²SCAN+rVV10's mean errors by pass marks that we fixed beforehand. Its measurements are mostly of small molecules, and its desorptions mostly of weakly bound ones, near 200 K. The 55 free-energy barriers to desorption from metals were 22% off, mostly too high, which passes, but is no better than guessing one value for all (rev-vdW-DF2 was 30% off, mostly too low, and misses). Without Au and Ag r²SCAN+rVV10's error is 32%, which would miss. The 31 on bare oxides and graphite were 18% off, which passes (rev-vdW-DF2 was 29% off, and misses). The 20 prefactors of desorption were 1.5 decades off, mostly too high, which only just passes, but is no better than guessing one value for all. The 16 free-energy barriers to a first reaction on metals were 26% off, mostly too low, which misses (rev-vdW-DF2 was 26% off, mostly too low, and misses). The 14 free-energy barriers to a layer's decomposition on metals were 51% off, mostly too high, which misses, and is no better than guessing one value for all (rev-vdW-DF2 was 50% off, and misses). The worst was four times too high, in a perfect layer that left its fragments no free site, and 3 more layers gave no value. The 10 chances that a precursor reacts at a collision were 4.2 decades off, too high in 8, which misses, and is no better than guessing one value for all (rev-vdW-DF2 was 4.0 decades off, too high in 8, and misses). About half of those references are our estimates from the dose that saturates a face, whereas the calculation is for its best site. The 12 chances that H₂ or CH₄ reacts at a collision with a metal were 1.6 decades off, too high in 12, which passes (rev-vdW-DF2 was 1.0 decades off, too high in 10, and passes). The 43 full layers' densities were 27% off, which misses. On metals the outcome was right for 42 of 43 molecules that react on heating, and 18 of 27 that leave whole, which misses. Another 5 of its slowest cases hadn't ended. No rate was checked for a precursor of Mo, Ru or Hf, on a native oxide, or for any precursor on a layer. The SiO₂ slab isn't in its lowest form. The values here count from the slab as it was prepared, unless they say otherwise.", "definitions": "Energies are electronic ones, in eV, with no zero-point term. A binding energy, a top and a reaction energy count from the surface and the molecule apart, and are negative where they lie lower. A reaction's top is its highest saddle, or what stands in for one, and its products may lie higher still. Its barrier is that top above the whole molecule's bound state, as it's given. No barrier was searched between that state and the gas or a path's start, so the desorption barrier is taken as the binding's size. A reaction's values are those of the site where its path was followed, and its product may lie lower at another. A table of the fastest reaction's rates takes each method's own fastest at each temperature. But on a layer each reaction's way in from the gas was followed too, and gives the top where it's the harder step. A layer's loss counts from the intact layer, with any co-reactant apart. It's that of one of the better-held molecules, so a weaker one may go sooner, and the last ones later. A method that has no value for it is given r²SCAN+rVV10's in the fates. Those and the uptakes are a freshly dosed layer's, before any co-reactant. A star marks what is bound to the surface, and ·H a molecule or ligand that has taken up a hydrogen.", "rates": {"about": "Rates are by transition-state theory, from each named method's energies on r²SCAN+rVV10's structures, with a value for each temperature. The spread is the range of the methods' logarithms. rev-vdW-DF2 and optB88-vdW are close kin, so their agreement shows little. Gases are ideal, with their translation, rigid rotation, symmetry number and spin. Calculated vibrations are r²SCAN+rVV10's harmonic ones, of the whole molecule and of the surface's light atoms that it engages. A small imaginary one counts as real, and any under 50 cm⁻¹ is raised to that. Vibrations from the clean face are r²SCAN+rVV10's harmonic ones for the same sort of state without the inhibitor, so they leave out any entropy that crowding takes. Estimated vibrations come from a rule of ours, which turns a gas's rigid motions into soft vibrations and is fitted to calculated ones, so their prefactors are only typical ones. On 919 calculated states, most of them outside that fit, it misses the free energy's thermal part by 12% on average (about 13-fold in a rate at 280 °C), and by far more with bulky ligands, so it's shifted to match a like calculated state where there is one. Every site is taken to cover 0.2 nm², to match the calculated one, to ignore its neighbours and to trap each molecule that strikes it while it's empty. Desorption follows from that by detailed balance. “At once” marks a constant over kT/h, about 10¹³ s⁻¹, where this theory fails and no spread is given. A reaction's rate is how fast an unreacted site is converted for good, if that were its only reaction. A product can fall back until its by-product leaves, or until a further step uses it up, which is assumed to take a second. Only the time that a site spends unreacted is counted, so a rate can exceed that step's. A layer's group that leaves as a molecule counts as lost only once it's in the gas. An H atom that splits off an arriving molecule on a metal is assumed not to return. The rate includes the wait for a molecule, so it can't exceed the collisions, and methods that all reach that limit may still differ on the barrier. Tunnelling, other conformers and a weakly bound molecule's free gliding are left out, so the spread isn't the whole error. These are single steps on an ideal face, and not rates of growth.", "celsius": [250, 400, 550], "pressures_Pa": {"precursor": 10, "inhibitor": 100, "co-reactant": 100}}, "surfaces": {"Pt(111)": {"is": "bare Pt(111)", "work_function_eV": {"r²SCAN+rVV10": 5.82}}, "SiO₂": {"is": "amorphous SiO₂ with 4.1 OH per nm²", "note": "This is one patch of 1.5 nm² of one glass, whose sites differ from each other and from other patches'. It has strained small rings, and hollows about 5 Å deep.", "slab's_band_edges_from_the_vacuum_eV": {"r²SCAN+rVV10": {"highest_filled": -8.15, "lowest_empty": -1.93}, "HSE06-D3(BJ)": {"highest_filled": -9.09, "lowest_empty": -1.75}}}}, "precursor_on_the_clean_surfaces": {"Pt(111)": {"cell": "1.07 nm², 64 atoms before the gas, 3×3 k-points and 570 eV", "doubts": ["Some of these results are doubtful; see the notes after them."], "whole_molecule": {"shortest_distances_Å": {"its Mo to the face's Pt": 2.5, "its Cl to the face's Pt": 2.38}, "its_most_stretched_bond": "Mo–Cl, by 17%", "bader_charge_of_the_bound_molecule_e": -0.37, "binding_energy_eV": {"r²SCAN+rVV10": -3.28, "rev-vdW-DF2": -2.52, "optB88-vdW": -2.5, "spread": "0.78 eV (24%)"}, "vibrations": "calculated", "desorption": {"log10_prefactor_per_second_at_400_C": 17.8, "log10_rate_constant_per_second": {"r²SCAN+rVV10": [-12.5, -5.7, -1.4], "rev-vdW-DF2": [-5.1, 0.0, 3.2], "optB88-vdW": [-4.9, 0.2, 3.4], "spread": [7.6, 5.9, 4.8]}}}, "fastest_reaction_by_r²SCAN+rVV10_at_400_C": {"equation": "MoCl₅ → MoCl₄* + Cl*", "doubts": ["Some of these results are doubtful; see the notes after them."], "sort": "scission of its Mo–Cl bond", "lengths_at_its_top_Å": {"Mo–Cl, parting": 3.59}, "bader_charge_of_the_gas's_atoms_at_its_end_e": -0.41, "barrier_eV": {"r²SCAN+rVV10": 0.18, "rev-vdW-DF2": 0.16, "optB88-vdW": 0.15, "spread": "0.03 eV (17%)"}, "top_eV": {"r²SCAN+rVV10": -3.11, "rev-vdW-DF2": -2.36, "optB88-vdW": -2.35, "spread": "0.76 eV (24%)"}, "reaction_energy_eV": {"r²SCAN+rVV10": -3.42, "rev-vdW-DF2": -2.58, "optB88-vdW": -2.5, "spread": "0.92 eV (27%)"}, "vibrations": "calculated", "log10_prefactor_per_second_at_400_C": 12.9, "notes_on_the_results": {"doubts": ["By r²SCAN+rVV10 at 400 °C its product mostly falls back, so its rate rests on the assumed further step, and would be higher if that is quicker, as when its parts move apart on the metal or one of them desorbs."]}}, "log10_rate_of_the_fastest_reaction_per_site_per_second": {"r²SCAN+rVV10": [1.7, 1.4, 1.2], "rev-vdW-DF2": [0.9, 0.8, 0.6], "optB88-vdW": [0.4, 0.4, 0.3], "spread": [1.3, 1.0, 0.9]}, "notes_on_the_results": {"doubts": ["In r²SCAN+rVV10 the sizes of the face's moments grow by 4 μB in all under the bound molecule, and the binding includes that change.", "The program warned of the electronic state or energy of the bound molecule (unconfirmed state)."]}}, "SiO₂": {"cell": "1.45 nm², 101 atoms before the gas, 1×1 k-points and 540 eV", "whole_molecule": {"shortest_distances_Å": {"its Mo to the face's O": 2.28, "its Cl to the face's H": 2.11}, "bader_charge_of_the_bound_molecule_e": -0.04, "binding_energy_eV": {"r²SCAN+rVV10": -1.08, "rev-vdW-DF2": -0.9, "optB88-vdW": -1.18, "HSE06-D3(BJ)": -1.15, "spread": "0.28 eV (26%)"}, "vibrations": "calculated", "desorption": {"log10_prefactor_per_second_at_400_C": 17.6, "log10_rate_constant_per_second": {"r²SCAN+rVV10": [8.3, 10.4, 11.7], "rev-vdW-DF2": [10.0, 11.7, 12.8], "optB88-vdW": [7.4, 9.7, 11.1], "HSE06-D3(BJ)": [7.6, 9.9, 11.3], "spread": [2.6, 2.0, 1.7]}}}, "fastest_reaction_by_r²SCAN+rVV10_at_400_C": {"equation": "O–H* + MoCl₅ → O–MoCl₄* + HCl", "doubts": ["Some of these results are doubtful; see the notes after them."], "sort": "exchange of its Cl with the face's O–H", "lengths_at_its_top_Å": {"O–H, parting": 1.83, "H–Cl, forming": 1.31, "Mo–O, forming": 1.96}, "barrier_eV": {"r²SCAN+rVV10": 0.66, "rev-vdW-DF2": 0.6, "optB88-vdW": 0.56, "HSE06-D3(BJ)": 0.64, "spread": "0.10 eV (15%)"}, "top_eV": {"r²SCAN+rVV10": -0.41, "rev-vdW-DF2": -0.31, "optB88-vdW": -0.62, "HSE06-D3(BJ)": -0.51, "spread": "0.31 eV (76%)"}, "reaction_energy_with_the_by_product_in_the_gas_eV": {"r²SCAN+rVV10": -0.2, "rev-vdW-DF2": -0.15, "optB88-vdW": -0.4, "HSE06-D3(BJ)": -0.35, "spread": "0.25 eV (125%)"}, "the_same_with_the_product_settled_to_a_lower_form_which_the_rates_do_not_use_eV": {"r²SCAN+rVV10": -0.67, "rev-vdW-DF2": -0.5, "optB88-vdW": -0.65, "HSE06-D3(BJ)": -0.72, "spread": "0.22 eV (33%)"}, "desorption_barrier_of_the_by_product_eV": {"r²SCAN+rVV10": 0.34, "rev-vdW-DF2": 0.31, "optB88-vdW": 0.4, "HSE06-D3(BJ)": 0.37, "spread": "0.09 eV (26%)"}, "vibrations": "calculated", "log10_prefactor_per_second_at_400_C": 13.3, "notes_on_the_results": {"doubts": ["Another proposed path, which might be lower, came to nothing in DFT."]}}, "log10_rate_of_the_fastest_reaction_per_site_per_second": {"r²SCAN+rVV10": [3.1, 2.3, 1.8], "rev-vdW-DF2": [2.2, 1.6, 1.2], "optB88-vdW": [4.1, 3.7, 3.1], "HSE06-D3(BJ)": [3.8, 3.0, 2.4], "spread": [1.9, 2.1, 1.9]}, "other_reactions": [{"equation": "MoCl₅ → MoCl₄* + Cl*", "no_result": "DFT followed it, but its top, its product or its rate was unsound, so its values are left out. As calculated it wasn't clearly faster than those that are given, though it might be."}]}}, "inhibitor_on_the_clean_surfaces": {"Pt(111)": {"cell": "1.07 nm², 64 atoms before the gas, 3×3 k-points and 570 eV", "doubts": ["Some of these results are doubtful; see the notes after them."], "whole_molecule": {"shortest_distances_Å": {"its C to the face's Pt": 2.01}, "its_most_stretched_bond": "C–C, by 16%", "bader_charge_of_the_bound_molecule_e": 0.02, "binding_energy_eV": {"r²SCAN+rVV10": -3.26, "rev-vdW-DF2": -2.85, "optB88-vdW": -2.79, "spread": "0.47 eV (14%)"}, "vibrations": "calculated", "desorption": {"log10_prefactor_per_second_at_400_C": 18.6, "log10_rate_constant_per_second": {"r²SCAN+rVV10": [-12.0, -5.2, -0.9], "rev-vdW-DF2": [-8.0, -2.1, 1.7], "optB88-vdW": [-7.5, -1.6, 2.0], "spread": [4.5, 3.6, 2.9]}}}, "fastest_reaction_by_r²SCAN+rVV10_at_400_C": {"equation": "hexyne → C₆H₉* + H*, by C–H scission", "doubts": ["Some of these results are doubtful; see the notes after them."], "sort": "scission of one of its C–H bonds", "lengths_at_its_top_Å": {"C–H, parting": 1.53}, "bader_charge_of_the_gas's_atoms_at_its_end_e": -0.08, "barrier_eV": {"r²SCAN+rVV10": 0.84, "rev-vdW-DF2": 0.89, "optB88-vdW": 1.02, "spread": "0.18 eV (21%)"}, "top_eV": {"r²SCAN+rVV10": -2.42, "rev-vdW-DF2": -1.95, "optB88-vdW": -1.77, "spread": "0.65 eV (27%)"}, "reaction_energy_eV": {"r²SCAN+rVV10": -3.31, "rev-vdW-DF2": -2.77, "optB88-vdW": -2.6, "spread": "0.71 eV (21%)"}, "vibrations": "calculated", "log10_prefactor_per_second_at_400_C": 12.8, "notes_on_the_results": {"doubts": ["By r²SCAN+rVV10 at 400 °C its H could return within a second, so its rate holds only if that H is carried off.", "Its reaction energy is that of a lower form of the product, to which no way was calculated."]}}, "log10_rate_of_the_fastest_reaction_per_site_per_second": {"r²SCAN+rVV10": [5.3, 5.3, 5.3], "rev-vdW-DF2": [5.1, 5.3, 5.3], "optB88-vdW": [4.1, 5.3, 5.3], "spread": [1.2, 0.0, 0.0]}, "notes_on_the_results": {"doubts": ["The program warned of the electronic state or energy of the bound molecule (unconfirmed nonmagnetic state)."]}}}, "inhibitor_layers": {"Pt(111)": {"form": "a layer of C₆H₉ from hexyne, held by C–Pt bonds (hexyne → C₆H₉* + ½ H₂)", "molecules_in_the_cell": 5, "molecules_per_nm2": 3.0, "height_Å": 4.7, "bonds_to_the_face": {"C–Pt": {"for_each_molecule": 5.0, "mean_Å": 2.1}}, "share_of_the_face_hidden_from_above": 0.93, "widest_opening_from_above_Å": 1.5, "widest_opening_with_one_missing_Å": 3.7, "energy_of_adding_the_first_eV": {"r²SCAN+rVV10": -2.93, "rev-vdW-DF2": -2.52, "optB88-vdW": -2.41, "spread": "0.52 eV (18%)"}, "loss_by_H₂": {"equation": "C₆H₉* + H₂ → hexyne + H*", "doubts": ["Some of these results are doubtful; see the notes after them."], "top_eV": {"r²SCAN+rVV10": 0.49, "rev-vdW-DF2": 0.61, "optB88-vdW": 0.76, "spread": "0.27 eV (55%)"}, "reaction_energy_with_the_by_product_in_the_gas_eV": {"r²SCAN+rVV10": 1.59, "rev-vdW-DF2": 1.3, "optB88-vdW": 1.25, "spread": "0.34 eV (21%)"}, "vibrations": "calculated", "log10_rate_per_molecule_per_second": {"r²SCAN+rVV10": [-4.4, -0.9, 0.8], "rev-vdW-DF2": [-2.3, -0.8, 0.2], "optB88-vdW": [-3.7, -1.9, -0.7], "spread": [2.1, 1.1, 1.5]}, "notes_on_the_results": {"doubts": ["The layer is crowded, in that its weakest molecule gains 1.6 eV less than a lone one in r²SCAN+rVV10. Any one molecule's loss can relieve that, so a fast loss may only thin the layer."]}}}, "SiO₂": {"form": "a layer of C₆H₁₁ from hexyne, held by C–O bonds, in place of some of the face's H (hexyne + H* → C₆H₁₁*)", "doubts": ["Some of these results are doubtful; see the notes after them."], "molecules_in_the_cell": 5, "molecules_per_nm2": 3.4, "height_Å": 4.4, "bonds_to_the_face": {"C–O": {"for_each_molecule": 1.0, "mean_Å": 1.39}}, "share_of_the_face_hidden_from_above": 0.94, "widest_opening_from_above_Å": 1.2, "widest_opening_with_one_missing_Å": 4.1, "face's_protons_left_in_the_cell": {"O–H": 1}, "energy_of_adding_the_first_eV": {"r²SCAN+rVV10": -1.68, "rev-vdW-DF2": -1.61, "optB88-vdW": -1.79, "HSE06-D3(BJ)": -1.78, "ωB97M-V": -1.64, "spread": "0.18 eV (11%)"}, "notes_on_the_results": {"doubts": ["By r²SCAN+rVV10 this form wouldn't be taken up in 100 s at 100 Pa and then stay for a second, between 100 and 300 °C, so the layer may not form.", "The layer with a hole lies 0.3 eV above the best packing of as many molecules, and one of its face's atoms is 1.6 Å from its place on the clean face. So the hole may be more reactive than a site that was never filled."]}}}, "precursor_on_a_full_layer": {"Pt(111)": {"cell": "1.67 nm², with 175 atoms in the slab and its layer, 2×2 k-points and a cutoff of 570 eV", "doubts": ["Some of these results are doubtful; see the notes after them."], "not_searched": ["No attack on the inhibitor was searched, since none of the usual sorts suits it and this precursor."], "whole_molecule": {"shortest_distances_Å": {"its Cl to an inhibitor's H": 2.65}, "height_of_its_Mo_above_the_undisturbed_layer's_highest_heavy_atom_Å": 2.0, "bader_charge_of_the_bound_molecule_e": -0.76, "binding_energy_eV": {"r²SCAN+rVV10": -1.7, "rev-vdW-DF2": -1.38, "optB88-vdW": -1.66, "spread": "0.32 eV (19%)"}, "vibrations": "estimated", "desorption": {"log10_prefactor_per_second_at_400_C": 16.8, "log10_rate_constant_per_second": {"r²SCAN+rVV10": [1.8, 5.2, 7.3], "rev-vdW-DF2": [4.9, 7.6, 9.3], "optB88-vdW": [2.2, 5.5, 7.6], "spread": [3.1, 2.4, 2.0]}}}, "fastest_reaction_by_r²SCAN+rVV10_at_400_C": {"equation": "MoCl₅ → MoCl₄* + Cl*", "doubts": ["Some of these results are doubtful; see the notes after them."], "sort": "scission of its Mo–Cl bond", "lengths_at_its_top_Å": {"Mo–Cl, parting": 2.37}, "barrier_eV": {"r²SCAN+rVV10": 2.43, "rev-vdW-DF2": 2.31, "optB88-vdW": 2.17, "spread": "0.26 eV (11%)"}, "top_eV": {"r²SCAN+rVV10": 0.73, "rev-vdW-DF2": 0.93, "optB88-vdW": 0.51, "spread": "0.42 eV (58%)"}, "reaction_energy_eV": {"r²SCAN+rVV10": 0.39, "rev-vdW-DF2": 0.59, "optB88-vdW": 0.13, "spread": "0.46 eV (118%)"}, "vibrations": "from the clean face and estimated", "log10_prefactor_per_second_at_400_C": 11.9, "notes_on_the_results": {"doubts": ["By r²SCAN+rVV10 at 400 °C its product mostly falls back, so its rate rests on the assumed further step, and would be higher if that is quicker.", "Its saddle wasn't followed down to the reactants and the products.", "The search drew one of the face's own Pt atoms 2.4 Å up, and the energies include that. No barrier to that was calculated.", "The search drew one of the face's own Pt atoms 3.1 Å up in the products, and the energies include that. No barrier to that was calculated."]}}, "log10_rate_of_the_fastest_reaction_per_site_per_second": {"r²SCAN+rVV10": [-20.7, -17.4, -16.6], "rev-vdW-DF2": [-20.4, -18.8, -17.9], "optB88-vdW": [-17.8, -15.4, -15.1], "spread": [2.9, 3.4, 2.8]}, "notes_on_the_results": {"doubts": ["The bound precursor is partly or wholly an ion, with no bond to the face or the layer. Such ions repel, so this binding holds only for about one to a cell, and doesn't show that they would fill the sites. No hybrid checked that transfer of charge, which semilocal functionals tend to overstate."]}}, "SiO₂": "It wasn't calculated, since this layer isn't shown to stay at any of these temperatures, by any of the methods."}, "precursor_on_a_layer_with_one_molecule_missing": {"Pt(111)": {"cell": "1.67 nm², with 160 atoms in the slab and its layer, 2×2 k-points and a cutoff of 570 eV", "not_searched": ["No further reaction was searched, since in the learned potential the precursor reacts freely with the face itself."], "whole_molecule": {"shortest_distances_Å": {"its Cl to the face's Pt": 2.53}, "height_of_its_Mo_above_the_undisturbed_layer's_highest_heavy_atom_Å": 0.2, "bader_charge_of_the_bound_molecule_e": -0.71, "binding_energy_eV": {"r²SCAN+rVV10": -2.08, "rev-vdW-DF2": -1.53, "optB88-vdW": -1.77, "spread": "0.55 eV (26%)"}, "vibrations": "estimated", "desorption": {"log10_prefactor_per_second_at_400_C": 18.2, "log10_rate_constant_per_second": {"r²SCAN+rVV10": [-1.1, 3.2, 5.9], "rev-vdW-DF2": [4.2, 7.3, 9.3], "optB88-vdW": [1.9, 5.5, 7.8], "spread": [5.3, 4.1, 3.4]}}}, "fastest_reaction_by_r²SCAN+rVV10_at_400_C": {"equation": "MoCl₅ → MoCl₄* + Cl*", "doubts": ["Some of these results are doubtful; see the notes after them."], "sort": "scission of its Mo–Cl bond", "lengths_at_its_top_Å": {"Mo–Cl, parting": 3.28}, "barrier_eV": {"r²SCAN+rVV10": 0.59, "rev-vdW-DF2": 0.69, "optB88-vdW": 0.74, "spread": "0.15 eV (25%)"}, "top_eV": {"r²SCAN+rVV10": -1.49, "rev-vdW-DF2": -0.84, "optB88-vdW": -1.03, "spread": "0.65 eV (44%)"}, "reaction_energy_eV": {"r²SCAN+rVV10": -1.84, "rev-vdW-DF2": -1.18, "optB88-vdW": -1.34, "spread": "0.66 eV (36%)"}, "vibrations": "from the clean face and estimated", "log10_prefactor_per_second_at_400_C": 13.2, "notes_on_the_results": {"doubts": ["By r²SCAN+rVV10 at 400 °C its product mostly falls back, so its rate rests on the assumed further step, and would be higher if that is quicker, as when its parts move apart on the metal or one of them desorbs.", "Its saddle wasn't followed down to the reactants and the products."]}}, "log10_rate_of_the_fastest_reaction_per_site_per_second": {"r²SCAN+rVV10": [-2.1, -1.5, -3.0], "rev-vdW-DF2": [-3.5, -5.6, -7.0], "optB88-vdW": [-4.0, -4.4, -6.0], "spread": [1.9, 4.1, 4.0]}}, "SiO₂": "It wasn't calculated, since this layer isn't shown to stay at any of these temperatures, by any of the methods."}, "comparison": {"about": "These are calculated steps on ideal slabs, and no forecast of whether or where a film grows, even where the methods agree. A rule that we built on such steps called 22 of 50 published cases of selective deposition rightly (44%), where always saying “no selectivity” gets 25. What follows comes from the same states as the rates above. The precursor's uptake is how often an empty site gains it for at least a second. Where the bound molecule stays that long, every collision is assumed to count, less any that a calculated saddle before that state turns back. Otherwise it's the collisions times the chance of its likeliest reaction that leaves its central atom there. It has a range where a product can fall back or carry that atom off, or where the whole molecule, if it ignored its neighbours, would fill most sites but leaves within a second, as the further step that uses that state up takes a second or no time. Where r²SCAN+rVV10 has a by-product leave within that second, its calculated exit is the further step, and gives no range. By our own criterion the inhibitor stays where a lone molecule takes the layer's form within 100 s at 100 Pa, and then can't return to the gas within a second. A form that loses an H to a metal, or an acidic one to a bare metallic nitride's N or a metal's adsorbed O (whose hop to the metal is assumed), stays instead unless it's over 0.2 eV uphill in free energy, with that H adsorbed or gone as H₂ at 0.1 Pa, and always where we lack the H's energy. The layer is then taken to be complete, unless heat removes one of its molecules, or takes one over the top of a scission on a metal (other than a β hydrogen's), within a second, which may only thin it, and the precursor then has no rate. Nor has it where a form that wouldn't last crosses such a top, or loses one of two fragments other than H, sooner than it returns to the gas. Otherwise, where no form stays the surface is taken to be clean, though a few molecules may still break there, and where only another form does, whose layer wasn't calculated, the precursor has no rate. A layer is full by our own cut-off on what a further molecule gains, and a missing molecule's site is as it was before the inhibitor came. Further bonds, cross-links and reactions of a molecule's leftover ligands are left out, and only a few sorts of loss were searched. A form that has given off a by-product is assumed not to return, though on a hydroxylated oxide it might, by taking a neighbouring OH's proton.", "the_inhibitor's_fate": {"Pt(111)": {"note": "These leave out its decomposition, which has no calculated rate.", "r²SCAN+rVV10": ["stays unless it decomposes", "stays unless it decomposes", "stays unless it decomposes"], "rev-vdW-DF2": ["stays unless it decomposes", "stays unless it decomposes", "stays but may not fill its layer"], "optB88-vdW": ["stays unless it decomposes", "stays unless it decomposes", "stays but may not fill its layer"]}, "SiO₂": {"r²SCAN+rVV10": ["reacts too slowly to stay", "reacts too slowly to stay", "doesn't stay"], "rev-vdW-DF2": ["reacts too slowly to stay", "reacts too slowly to stay", "doesn't stay"], "optB88-vdW": ["reacts too slowly to stay", "reacts too slowly to stay", "doesn't stay"], "HSE06-D3(BJ)": ["reacts too slowly to stay", "reacts too slowly to stay", "reacts too slowly to stay"], "ωB97M-V": ["reacts too slowly to stay", "reacts too slowly to stay", "reacts too slowly to stay"]}}, "log10_of_the_precursor's_uptake_on_Pt(111)_over_that_on_SiO₂": {"without the inhibitor": {"r²SCAN+rVV10": [1.0, 1.8, 2.2], "rev-vdW-DF2": [2.0, 2.5, "0.3 to 2.8"], "optB88-vdW": [0.0, 0.2, "-2.0 to 1.0"], "spread": [2.0, 2.3, 4.2]}}, "at_400_C": {"the inhibitor": "By r²SCAN+rVV10, on Pt(111) the inhibitor stays unless it decomposes, and on SiO₂ it reacts too slowly to stay. On Pt(111) H₂ removes a better-held molecule of the layer in about 10^1 s (C₆H₉* + H₂ → hexyne + H*, +1.6 eV), which may only thin it, as it's crowded. What that leaves can differ from the calculated gap. On Pt(111) no rate is given for the layer's loss by heat. On SiO₂ the inhibitor would react in about 10^4.9 s, so a longer dose or a slightly lower barrier would leave some of it.", "without the inhibitor": "By r²SCAN+rVV10, on Pt(111) the precursor binds by 3.3 eV and stays, and is assumed to be taken up at every collision, which is an upper limit, as any barrier on its way in is left out. On SiO₂ the precursor is taken up by reacting (O–H* + MoCl₅ → O–MoCl₄* + HCl), at about 10^2 s⁻¹. On SiO₂ that reaction may have an easier way than the one that is given, so the rate may be too low. Its calculated uptake is at least tenfold faster on Pt(111) by r²SCAN+rVV10 and rev-vdW-DF2, but within tenfold on the two by optB88-vdW. It's over 1 s⁻¹ on both by all 3 methods."}}, "run_times": {"about": "Measured hours of all the calculations that this pair draws on, most of which other records share. A card is a GPU.", "programs": ["dft", "dft", "PET-MAD-S 1.6.0", "simple-dftd3 1.7"], "r²SCAN+rVV10": {"core_hours": 2255.97}, "rev-vdW-DF2": {"core_hours": 201.14}, "optB88-vdW": {"core_hours": 221.61}, "HSE06-D3(BJ)": {"core_hours": 1.56, "card_hours": 0.15}, "ωB97M-V": {"core_hours": 0.7, "card_hours": 0.16}, "searches, and other runs": {"core_hours": 429.73, "card_hours": 0.17}}}